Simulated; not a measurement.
{"formula": "AgMgF3", "space_group": "Pnma", "property": "electric field gradients and quadrupole couplings", "method": {"name": "r²SCAN", "program": "dft", "known_error": "In our tests on 74 crystals, 83 quadrupole couplings of various elements lay typically 10% from the measured ones, and within 25% four times in five, though small ones can be far off."}, "notes": ["The gradients are for atoms at rest. Vzz is the tensor's principal value of largest size. A coupling is the size of eQVzz/h, for the isotope's tabulated quadrupole moment Q (Stone, IAEA, INDC(NDS)-0833, 2021). A site's number counts its element's sites in the structure's order.", "The remaining notes are on the crystal's structure and ground state.", "r²SCAN puts Cu's and Ag's filled d levels too high, so such a compound's gap is typically 1 to 2 eV too narrow, and can close."], "caution": "Some of these results are doubtful; see the notes after them.", "values": {"sites": {"Ag": {"Vzz_1e21_V_per_m2": -2.81, "asymmetry": 0.13}, "Mg": {"Vzz_1e21_V_per_m2": 0.081, "asymmetry": 0.65, "Vzz_axis": "at 43° to its shortest bond (to F)", "isotope": "25Mg", "quadrupole_coupling_size_MHz": 0.388, "highest_NQR_line_MHz": 0.109}, "F1": {"Vzz_1e21_V_per_m2": 2.3, "asymmetry": 0.99}, "F2": {"Vzz_1e21_V_per_m2": 2.45, "asymmetry": 0.32}}}, "structure": {"cell": {"a": 5.539, "b": 7.773, "c": 5.53}, "sites": [["Ag", "4c", 0.015, 0.25, 0.5044], ["Mg", "4a", 0, 0, 0], ["F", "4c", 0.4925, 0.25, 0.4299], ["F", "8d", 0.2307, 0.5364, 0.2694]], "relaxed_in": "r²SCAN", "starting_structure": "a calculated one from the Alexandria database"}, "ground_state": {"method": "r²SCAN", "program": "dft", "energy_above_hull_meV_per_atom": 0, "magnetic_order": "none"}, "notes_on_the_results": {"notes": ["Where the asymmetry is near 1, Vzz's sign and axis say little."]}, "run_times": {"this_property": ["r²SCAN single point with electric field gradients (20 atoms, 150 k-points): 22 s on 4 vCPUs (AMD EPYC)."]}}